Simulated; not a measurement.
{"formula": "CaBiO3", "space_group": "P2_1/c", "property": "relaxed structure and formation energy", "method": {"name": "r²SCAN", "program": "dft", "known_error": "On oxides and halides in our tests, it missed measured formation enthalpies by 0.07 eV per atom and volumes by 1% on average. Its competing phases and elements may have used any of our builds. Put on one zero, their energies agreed within 0.13 meV per atom in nine of ten, but about one magnetic run in fifty ended in another state."}, "notes": ["A learned potential took the relaxation's first steps, and DFT finished it. No distortion of lower symmetry was looked for, except any that an order of spins or orbitals brings, so the crystal may be unstable against one.", "The values with spin–orbit coupling rest on a further run, with no atom moved. All the others leave it out. In our tests on four compounds of Pb, formation energies lay 0.12 eV per atom below measured enthalpies on average without the coupling, and 0.03 below with it.", "The hull is built from a list of measured and predicted phases of these elements, in the same method. Most of those were relaxed by a learned potential and then loosely by DFT, which in a few left the potential's cell as it was.", "Without spin–orbit coupling, which lowers free atoms of Tl, Pb, Bi and Po, the cohesive energy is too high.", "A label such as Bi1 counts that element's sites, in the structure's order.", "The formation energy is relative to fcc Ca, rhombohedral Bi and O₂ molecules.", "The relaxed crystal is itself among the listed phases, one from the Materials Project.", "With spin–orbit coupling a gap in r²SCAN is usually too narrow, so it needn't be nearer the real one than the gap without."], "structure": {"cell": {"a": 5.744, "b": 6.015, "c": 10.08, "beta": 124.4}, "sites": [["Ca", "4e", 0.2279, 0.0565, 0.7443], ["Bi", "2a", 0, 0, 0], ["Bi", "2d", 0.5, 0, 0.5], ["O", "4e", 0.1396, 0.1805, 0.4396], ["O", "4e", 0.2457, 0.7087, 0.4212], ["O", "4e", 0.397, 0.0693, 0.265]], "relaxed_in": "r²SCAN", "before_relaxation": {"source": "a calculated one from the Materials Project", "space_group": "P2_1/c", "cell": {"a": 5.758, "b": 6.026, "c": 10.118, "beta": 124.58}, "sites": [["Ca", "4e", 0.2295, 0.059, 0.7477], ["Bi", "2a", 0, 0, 0], ["Bi", "2d", 0.5, 0, 0.5], ["O", "4e", 0.1363, 0.1841, 0.4343], ["O", "4e", 0.2471, 0.707, 0.4239], ["O", "4e", 0.3972, 0.0664, 0.2639]]}}, "values": {"formation_energy_eV_per_atom": -1.996, "energy_above_hull_meV_per_atom": 20, "cohesive_energy_eV_per_atom": 4.57, "band_gap_eV": 1.03, "gap_is_direct": false, "least_direct_gap_eV": 1.62, "density_g_per_cm3": 6.87, "volume_Å3_per_atom": 14.37, "magnetic_order": "none", "formation_energy_with_spin_orbit_eV_per_atom": -1.899, "band_gap_with_spin_orbit_eV": 0.93, "least_direct_gap_with_spin_orbit_eV": 1.52, "dimensions_of_bonding": 3, "is_polar": false, "nearest_neighbours_Å": {"Bi–O": 2.1, "Ca–O": 2.33}, "neighbours": {"Ca": "8 O at 2.33 to 3.14 Å [1 more O at 3.62 Å]", "Bi1": "6 O (2 at 2.29, 2 at 2.34 and 2 at 2.37 Å) [BiO₆ octahedron, angles 84 to 96°]", "Bi2": "6 O (2 at 2.10 and 4 at 2.13 Å) [BiO₆ octahedron]", "O1": "2 Bi at 2.10 and 2.29 Å and 3 Ca (1 at 2.35, 1 at 2.79 and 1 at 2.91 Å)", "O2": "2 Bi at 2.13 and 2.34 Å and 3 Ca (1 at 2.35, 1 at 2.65 and 1 at 3.14 Å)", "O3": "2 Bi at 2.13 and 2.37 Å and 2 Ca at 2.33 and 2.41 Å"}, "shortest_distances_of_other_pairs_Å": {"Ca–Bi": 3.35}, "lowest_mixture_of_other_formulas": [{"formula": "Ca4Bi2O9", "space_group": "P2_1/c", "share_of_atoms": 0.643, "formation_energy_eV_per_atom": -2.258, "structure_is_by_analogy": true}, {"formula": "CaBi2O4", "space_group": "C2/c", "share_of_atoms": 0.2, "formation_energy_eV_per_atom": -1.875, "structure_is_from": "the Materials Project"}, {"formula": "Bi4O7", "space_group": "P-1", "share_of_atoms": 0.157, "formation_energy_eV_per_atom": -1.197, "structure_is_from": "the Materials Project"}], "energy_above_that_mixture_meV_per_atom": 19}, "notes_on_the_results": {"notes": ["Through its 8 O, Ca shares faces with 2 Bi, edges with 4 Ca and 4 Bi, and corners with 6 Ca and 2 Bi. Through its 6 O, each Bi shares faces with 2 Ca, edges with 4 Ca, and corners with 2 Ca and 6 Bi (Bi–O–Bi 135 to 142°).", "The crystal lies 20 meV per atom above another structure of this formula, one from OQMD in space group R3. That structure has a formation energy of −2.016 eV per atom and 14.8 Å³ per atom, and is listed with 10 atoms in its primitive cell. On its own mesh of k-points, that structure's gap is 2.3 eV in r²SCAN.", "No moments survive from a start with parallel spins.", "The band gap is indirect, from the zone-boundary point k = (0.5, 0.5, 0) to the zone-boundary point k = (0.5, 0, 0). The least direct gap lies at the zone-boundary point k = (0.5, 0, 0). Here k is in the reciprocal axes of the conventional cell.", "At its size, the gap in r²SCAN is typically 20 to 40% too narrow, by our tests, and can be under half the real one."]}, "run_times": {"relaxation_and_ground_state": ["The learned potential PET-MAD, first guess at the structure, which DFT may not use (20 atoms): 12 s on 4 vCPUs (AMD EPYC).", "r²SCAN single point, 2 runs (20 atoms): 7 s (24 k-points) and 16 s (36 k-points, spin-polarised) on 4 vCPUs (AMD EPYC).", "r²SCAN single point (20 atoms, 140 k-points): 13 s on 16 vCPUs (AMD EPYC).", "r²SCAN relaxation (20 atoms, 36 k-points, 8 steps): 9 s on 16 vCPUs (AMD EPYC).", "r²SCAN single point with band energies, 2 runs (20 atoms, 36 k-points): 10 s (bands at 47 k-points) and 13 s (bands at 98 k-points) on 16 vCPUs (AMD EPYC).", "r²SCAN single point with band energies (20 atoms, 36 k-points, bands at 15 k-points): 13 s on 4 vCPUs (AMD EPYC).", "r²SCAN+SOC single point with band energies, 2 runs (20 atoms, 24 k-points): 15 s (bands at 13 k-points) and 17 s (with a search for the band edges over many further k-points) on 16 vCPUs (AMD EPYC).", "Together these used 24 vCPU-minutes."]}}